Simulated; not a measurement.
{"formula": "CaCo3Rh4O12", "space_group": "Im-3", "property": "band gap", "method": {"name": "HSE06, without phonons or spin–orbit coupling", "program": "dft", "known_error": "In our tests HSE06 left no gap in two magnets that are measured to have one of about 1 eV or more."}, "notes": ["The calculation keeps the crystal's symmetry, so it could miss a gap that needs orbitals or charges to order, or atoms to pair.", "An atomic sphere holds only a third to three quarters of a 4d or 5d ion's spin.", "The remaining notes are on the crystal's structure and ground state.", "r²SCAN+U can choose the wrong magnetic order, or give one to a crystal that really has none."], "caution": "Some of these results are doubtful; see the notes after them.", "structure": {"cell": {"a": 7.407}, "sites": [["Ca", "2a", 0, 0, 0], ["Co", "6b", 0, 0.5, 0.5], ["Rh", "8c", 0.25, 0.25, 0.25], ["O", "24g", 0, 0.1709, 0.3166]], "relaxed_in": "r²SCAN+U (U = 2.3 eV on Co)", "starting_structure": "a calculated one from the Open Quantum Materials Database"}, "values": {"band_gap_eV": 0.0, "sizes_of_the_largest_moments_within_atomic_spheres_μB": {"Co": 1.78, "Rh": 0.14, "O": 0.1}}, "ground_state": {"method": "r²SCAN+U", "program": "dft", "energy_above_hull_meV_per_atom": 64, "band_gap_eV": 0.0, "magnetic_order": "antiferromagnetic", "kind_of_order_is_decided_in_this_method": false}, "notes_on_the_results": {"notes": ["Those differ slightly, which adds to the error of any difference between the runs, and can by itself fail a check.", "HSE06's run for the gap ends with other moments than the ground state's: the net moment per formula unit goes from 0.00 to 1.00 μB.", "The remaining notes are on the crystal's structure and ground state.", "The magnetic order is undecided, since the lowest states are too close to rank with confidence.", "The ground state's Fermi level lies about 0.1 eV below a gap of about 0.3 eV, with 2 holes between them for every 40 atoms.", "The crystal comes out as a metal with its U, which suits insulators: a U favours moments, and an order of charges or orbitals that would open a gap can be missed."]}, "run_times": {"this_property": ["HSE06 single point with band energies (40 atoms, 36 k-points, bands at 9 k-points, spin-polarised): 7.8 min on 32 vCPUs (Intel Xeon).", "PBEsol+U single point, 2 runs (40 atoms, 8 k-points, spin-polarised): 34 to 36 s each on 4 vCPUs (Intel Xeon).", "PBEsol+U search for the lowest filling of the orbitals (40 atoms, 8 k-points, spin-polarised, light settings): 6.5 min on 4 vCPUs (Intel Xeon).", "HSE06 single point with band energies (40 atoms, 36 k-points, bands at 9 k-points, spin-polarised): 42 min on 32 vCPUs (Intel Xeon).", "Together these used 27 vCPU-hours."]}}